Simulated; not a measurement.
{"formula": "AgSbP2S6", "space_group": "P-1", "property": "relaxed structure and formation energy", "method": {"name": "r²SCAN+rVV10", "program": "dft", "known_error": "On layered crystals in our tests, it missed measured formation enthalpies by 0.08 eV per atom and volumes by 1.9% on average. Its competing phases and elements may have used any of our builds. Put on one zero, their energies agreed within 0.13 meV per atom in nine of ten, but about one magnetic run in fifty ended in another state."}, "notes": ["A learned potential took the relaxation's first steps, and DFT finished it. No distortion of lower symmetry was looked for, except any that an order of spins or orbitals brings, so the crystal may be unstable against one.", "The values with spin–orbit coupling rest on a further run, with no atom moved. All the others leave it out.", "The hull is built from a list of measured and predicted phases of these elements, in the same method. Most of those were relaxed by a learned potential and then loosely by DFT, which in a few left the potential's cell as it was.", "In our tests the cohesive energies of 22 transition metals missed by 0.4 eV per atom on average, and a compound carries its elements' errors in proportion.", "A label such as P1 counts that element's sites, in the structure's order.", "Our list of phases has no other structure of this formula, so none was compared.", "r²SCAN+rVV10 puts Cu's and Ag's filled d levels too high, so such a compound's gap is typically 0.6 to 1.1 eV too narrow, and can close."], "values": {"formation_energy_eV_per_atom": -0.294, "energy_above_hull_meV_per_atom": 0, "cohesive_energy_eV_per_atom": 3.45, "band_gap_eV": 1.35, "gap_is_direct": false, "least_direct_gap_eV": 1.56, "density_g_per_cm3": 3.62, "volume_Å3_per_atom": 22.22, "magnetic_order": "none", "formation_energy_with_spin_orbit_eV_per_atom": -0.291, "band_gap_with_spin_orbit_eV": 1.33, "least_direct_gap_with_spin_orbit_eV": 1.52, "dimensions_of_bonding": 2, "is_polar": false, "nearest_neighbours_Å": {"P–S": 1.98, "Ag–S": 2.52, "Sb–S": 2.61}, "neighbours": {"Ag": "5 S (4 at 2.52 to 2.77 and 1 at 3.38 Å) [1 more S at 3.77 Å]", "Sb": "6 S at 2.61 to 3.23 Å [1 more S at 3.55 Å]", "P1 and P2": "3 S at 1.98 to 2.11 Å and 1 P at 2.23 to 2.24 Å", "S1": "1 P at 1.98 Å and 1 Sb at 2.95 Å (P–S–Sb 83°)", "S2 and S6": "1 P at 2.06 to 2.11 Å, 1 Sb at 2.61 to 2.64 Å and 1 Ag at 2.52 to 2.77 Å", "S3": "1 P at 2.02 Å, 2 Ag at 2.63 and 3.38 Å and 1 Sb at 2.90 Å", "S4": "1 P at 2.05 Å and 2 Sb at 2.69 and 3.23 Å", "S5": "1 P at 1.99 Å and 1 Ag at 2.52 Å (P–S–Ag 96°)"}, "shortest_distances_of_other_pairs_Å": {"Sb–P": 3.35, "Ag–P": 3.38, "Ag–Ag": 3.53, "Ag–Sb": 3.93}, "lowest_mixture_of_other_formulas": [{"formula": "SbPS4", "space_group": "P-1", "share_of_atoms": 0.6, "formation_energy_eV_per_atom": -0.318, "structure_is_from": "the Materials Project"}, {"formula": "Ag2PS3", "space_group": "P2_12_12_1", "share_of_atoms": 0.3, "formation_energy_eV_per_atom": -0.262, "structure_is_from": "the Materials Project"}, {"formula": "PS", "space_group": "P2_1/c", "share_of_atoms": 0.1, "formation_energy_eV_per_atom": -0.182, "structure_is_by_analogy": true}], "energy_above_that_mixture_meV_per_atom": -7}, "structure": {"cell": {"a": 6.353, "b": 7.313, "c": 9.625, "alpha": 93.44, "beta": 90.62, "gamma": 95.38}, "sites": [["Ag", "2i", 0.0497, 0.4973, 0.3201], ["Sb", "2i", 0.4748, 0.1577, 0.2186], ["P", "2i", 0.0539, 0.894, 0.9242], ["P", "2i", 0.4506, 0.3808, 0.5639], ["S", "2i", 0.123, 0.0082, 0.7468], ["S", "2i", 0.1875, 0.3162, 0.0815], ["S", "2i", 0.2102, 0.2375, 0.4538], ["S", "2i", 0.3107, 0.8006, 0.019], ["S", "2i", 0.3073, 0.765, 0.403], ["S", "2i", 0.3363, 0.5091, 0.7459]], "relaxed_in": "r²SCAN+rVV10", "before_relaxation": {"source": "a guess, made by putting other elements into another crystal's structure, and relaxing or resizing it with learned potentials", "space_group": "P-1", "cell": {"a": 6.432, "b": 7.528, "c": 9.935, "alpha": 94.95, "beta": 90.36, "gamma": 95.81}, "sites": [["Ag", "2i", 0.043, 0.4763, 0.3441], ["Sb", "2i", 0.4772, 0.1615, 0.2192], ["P", "2i", 0.048, 0.8997, 0.9191], ["P", "2i", 0.4549, 0.3857, 0.5635], ["S", "2i", 0.112, 0.0138, 0.7514], ["S", "2i", 0.1949, 0.3058, 0.0902], ["S", "2i", 0.2228, 0.2329, 0.4575], ["S", "2i", 0.2993, 0.8003, 0.0042], ["S", "2i", 0.306, 0.7477, 0.3962], ["S", "2i", 0.3307, 0.5191, 0.7366]]}}, "notes_on_the_results": {"notes": ["Through its 5 S, Ag shares edges with 1 Ag, 1 Sb and 1 P, and corners with 2 Sb and 3 P. Through its 6 S, Sb shares edges with 1 Ag, 1 Sb and 1 P, and corners with 2 Ag and 4 P. Through its 3 S, P1 shares an edge with 1 Sb, and corners with 1 Ag and 2 Sb. Through its 3 S, P2 shares an edge with 1 Ag, and corners with 2 Ag and 2 Sb.", "The strongest bonds, judged by their lengths, form layers, and the shortest contact between those is S–S at 3.39 Å.", "The formation energy is relative to fcc Ag, rhombohedral Sb, black P (measured enthalpies usually start from red P or else from white P, which lies higher) and orthorhombic S₈.", "The PS in the mixture lies 24 meV per atom below a measured form, which is in space group C2/c (COD 2106562).", "No moments survive from a start with parallel spins.", "The band gap is indirect, from Γ to the zone-boundary point k = (0.5, 0, 0). The least direct gap lies at the zone-boundary point k = (0.5, 0, 0). Here k is in the reciprocal axes of the conventional cell."]}, "run_times": {"relaxation_and_ground_state": ["The learned potential PET-MAD, first guess at the structure, which DFT may not use (20 atoms): 14 s on 4 vCPUs (AMD EPYC).", "r²SCAN+rVV10 single point (20 atoms, 24 k-points, spin-polarised): 12 s on 16 vCPUs (AMD EPYC).", "r²SCAN+rVV10 single point (20 atoms, 18 k-points): 15 s on 4 vCPUs (AMD EPYC).", "r²SCAN+rVV10 relaxation, 2 runs (20 atoms): 18 s (24 k-points, 11 steps) and 23 s (90 k-points, 2 steps) on 16 vCPUs (AMD EPYC).", "r²SCAN+rVV10 single point with band energies, 2 runs (20 atoms, 24 k-points): 11 s (bands at 30 k-points) and 23 s (bands at 113 k-points) on 16 vCPUs (AMD EPYC).", "r²SCAN+rVV10+SOC single point with band energies (20 atoms, 18 k-points, bands at 15 k-points): 28 s on 16 vCPUs (AMD EPYC).", "Together these used 33 vCPU-minutes."]}}